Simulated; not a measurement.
{"formula": "Cd2UOsO8", "space_group": "Cmmm", "property": "band gap", "method": {"name": "HSE06, without phonons or spin–orbit coupling, but for the values that name the coupling", "program": "dft", "known_error": "In our three tests on gaps that end in an empty f level, HSE06 without spin–orbit coupling lay 0 to 1.1 eV above the measured optical gap."}, "notes": ["In our tests on eight semiconductors of Ru or Ir, HSE06's gaps were 0.3 eV wider than measured on average, and r²SCAN's were the nearer in six.", "HSE06's band edges were sought on its k-mesh, at points where the ground state's bands lie at or near their edges, and where its own levels pointed to a narrower gap. So a place that symmetry doesn't fix is usually taken from those bands, and is only rough.", "The change that spin–orbit coupling makes to the gap is from HSE06 made self-consistent with it.", "Coordinates of k are in the reciprocal axes of the conventional cell."], "structure": {"cell": {"a": 6.977, "b": 7.096, "c": 6.494}, "sites": [["Cd", "4k", 0, 0, 0.2582], ["U", "2b", 0.5, 0, 0], ["Os", "2c", 0.5, 0, 0.5], ["O", "4g", 0.2196, 0, 0], ["O", "4h", 0.2448, 0, 0.5], ["O", "8n", 0, 0.3141, 0.2669]], "relaxed_in": "r²SCAN", "starting_structure": "a calculated one from the Alexandria database"}, "values": {"band_gap_eV": 1.39, "gap_type": "indirect", "valence_top_at": "near k = (0.33, 0.02, 0.5)", "conduction_bottom_at": "near k = (0.71, 0.01, 0.5)", "least_direct_gap_eV": 1.55, "least_direct_gap_at": "near k = (0.54, 0, 0.5)", "band_gap_with_spin_orbit_eV": 1.44, "least_direct_gap_with_spin_orbit_eV": 1.58}, "ground_state": {"method": "r²SCAN", "program": "dft", "energy_above_hull_meV_per_atom": 45, "band_gap_eV": 0.34, "band_gap_with_spin_orbit_eV": 0.35, "magnetic_order": "none"}, "notes_on_the_results": {"notes": ["The coupling changes the ground state's gap by at most a third, and on average narrows its direct gaps by under a third of the least one, so the bands are taken not to be inverted by it."]}, "run_times": {"this_property": ["HSE06 single point with band energies (12 atoms, 108 k-points, bands at 6 k-points): 2.0 min on 16 vCPUs (Intel Xeon).", "HSE06+SOC single point with band energies (12 atoms, 108 k-points, bands at 5 k-points): 5.8 min on 32 vCPUs (Intel Xeon).", "Together these used 3.6 vCPU-hours."]}}